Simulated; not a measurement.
{"formula": "RhPdPt2", "space_group": "P4/mmm", "property": "Bader charges", "method": {"name": "r²SCAN, with Bader's analysis of the density", "program": "our DFT code", "known_error": "In our tests on over 100 crystals, our DFT code's and VASP's mean charges of an element differed by 0.01 e in the median, and by about 0.3 e at most, in perchlorates, where our DFT code's match a calculation with all the electrons."}, "notes": ["A Bader charge is not an oxidation state: in a salt it's usually smaller, and in an alloy it also counts how the atoms share the space.", "Our own script averages the atoms' charges, and gives any maximum of the density on a bond between two like atoms of a non-metal or metalloid to those atoms.", "Electrons between the atoms, as in an electride, count as an atom's unless the density has a maximum there.", "The values leave out spin–orbit coupling.", "The remaining notes are on the crystal's structure and ground state.", "The magnetic orders were compared without spin–orbit coupling, which is strong on Rh, and can change which is lowest.", "r²SCAN can give a metal moments that are too large, or that the real one lacks, and can choose the wrong order."], "structure": {"cell": {"a": 2.75, "c": 7.875}, "sites": [["Rh", "1a", 0, 0, 0], ["Pd", "1b", 0, 0, 0.5], ["Pt", "2h", 0.5, 0.5, 0.2436]], "relaxed_in": "r²SCAN", "starting_structure": "a calculated one from the Alexandria database"}, "values": {"mean_charges_e": {"Rh": 0.26, "Pd": 0.1, "Pt": -0.18}, "mean_basin_volumes_Å3": {"Rh": 13.3, "Pd": 14.2, "Pt": 16.0}}, "ground_state": {"method": "r²SCAN", "program": "our DFT code", "energy_above_hull_meV_per_atom": 0, "magnetic_order": "ferromagnetic"}, "run_times": {"this_property": ["Our DFT code, r²SCAN single point with Bader charges (4 atoms, 3,468 k-points, spin-polarised): 62 s on 4 vCPUs (AMD EPYC)."]}}